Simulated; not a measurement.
{"formula": "BaCu2Te2", "space_group": "Pnma", "property": "large polarons", "method": {"name": "r²SCAN+rVV10, by Fröhlich's model and Feynman's solution of it, from the band masses, the Born charges and the vibrations at Γ, with the response to a field in r²SCAN", "program": "dft", "known_error": "In our tests on six simple semiconductors and halides, the electrons' coupling lay within 20% of the value that follows from measurements in five (listed by Devreese, arXiv:cond-mat/0004497) and was half of it in CuCl (whose measured phonon we took from memory), and holes, edges of d or f bands and compounds of Pb, Bi or Po weren't tested."}, "notes": ["Spin–orbit coupling is left out. Where an edge is made of the levels of Te, other than s levels, it can change that carrier's mass severalfold, and the other values change with the mass.", "Masses are in electron masses, at the polar phonons' energy from each band edge, and α is the Fröhlich coupling. The model leaves out short-range forces, which can trap a carrier whatever its α.", "Here k is in the reciprocal vectors of the cell that is given.", "The remaining notes are on the crystal's structure and ground state.", "r²SCAN+rVV10 puts Cu's and Ag's filled d levels too high, so such a compound's gap is typically 0.6 to 1.1 eV too narrow, and can close.", "With spin–orbit coupling a gap in r²SCAN+rVV10 is usually too narrow, so it needn't be nearer the real one than the gap without."], "caution": "Some of these results are doubtful; see the notes after them.", "values": {"electron_frohlich_coupling": 0.847, "electron_polaron_binding_meV": 14, "electron_polaron_mass_m_e": 0.68, "hole_frohlich_coupling": 0.699, "hole_polaron_binding_meV": 11, "hole_polaron_mass_m_e": 0.44, "mean_longitudinal_polar_phonon_meV": 16}, "structure": {"cell": {"a": 10.025, "b": 4.42, "c": 11.434}, "sites": [["Ba", "4c", 0.242, 0.25, 0.1772], ["Cu", "4c", 0.0542, 0.25, 0.887], ["Cu", "4c", 0.0749, 0.25, 0.4558], ["Te", "4c", 0.3401, 0.25, 0.4613], ["Te", "4c", 0.4765, 0.25, 0.8307]], "relaxed_in": "r²SCAN+rVV10", "starting_structure": "a calculated one from the Materials Project"}, "ground_state": {"method": "r²SCAN+rVV10", "program": "dft", "energy_above_hull_meV_per_atom": 16, "magnetic_order": "none"}, "notes_on_the_results": {"notes": ["ε∞ is 10.45 and ε₀ is 16.2, and 1/ε∞ − 1/ε₀, as a mean over directions, is 0.0338. The longitudinal polar modes that screen most lie between 12 and 21 meV.", "Electrons, at a point near k = (0, 0, 0.17): the conductivity mass is 0.55, and α uses ⟨√m⟩² = 0.73. Summed over the polar modes, α is 0.85, and with a mean phonon of 16 meV the length √(ħ/2mω) is 18.1 Å. The polaron is bound by 13.7 meV, and its mass is 0.68. With the band's anisotropy, the coupling is taken to add to the polaron's mass as α = 1.16 would in a round band. By direction and band, the masses run from about 0.24 to 3.3 or more, so one mass stands for them only roughly.", "Holes, at Γ: the conductivity mass is 0.38, and α uses ⟨√m⟩² = 0.48. Summed over the polar modes, α is 0.70, and with a mean phonon of 16 meV the length √(ħ/2mω) is 22.5 Å. The polaron is bound by 11.2 meV, and its mass is 0.44. With the band's anisotropy, the coupling is taken to add to the polaron's mass as α = 0.88 would in a round band. By direction and band, the masses run from about 0.17 to 0.98 or more, so one mass stands for them only roughly.", "With so narrow a calculated gap, ε∞ and a light band's mass can be far off, and the polarons' values with them.", "The remaining notes are on the crystal's structure and ground state.", "Learned potentials relaxed some other structures of this formula and put them higher, and DFT didn't calculate them, so one may still be lower.", "The ground state's band edges weren't searched for again with spin–orbit coupling, so its gap with that may be too wide."]}, "run_times": {"this_property": ["r²SCAN+rVV10 finite-difference Γ-point phonons with their ground state (20 atoms, 84 k-points): 7.8 min on 16 vCPUs (Intel Xeon).", "r²SCAN DFPT permittivity and Born charges with their ground state (20 atoms, 84 k-points, 360-point k-mesh for the density and further k-points of its own for the field's response): 7.4 min on 16 vCPUs (AMD EPYC).", "r²SCAN+rVV10 single point with band energies, 3 runs (20 atoms, 63 k-points): from 10 s (bands at 1 k-point) to 58 s (bands at 106 k-points) on 16 vCPUs, summing to 84 s.", "Together these used 4.4 vCPU-hours."]}}